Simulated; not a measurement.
{"formula": "SrRhZnSi2", "space_group": "I-4m2", "property": "orbital make-up of the electronic states", "method": {"name": "r²SCAN, with Löwdin's projections of the states", "program": "our DFT code", "known_error": "In our tests on 61 crystals, our DFT code and VASP agreed within 0.05 eV on a centre and 1 point on a share nine times in ten, but another choice of orbitals often changes a share by 10 to 60% of itself, and typically moves a centre by 0.1 eV, or by 0.3 for an early metal's d and 0.7 for a metal's p."}, "notes": ["Our DFT code projects the states on free atoms' orbitals, made orthogonal by Löwdin's method, and our own script averages over energy, so counts and shares are approximate.", "A shell's centre is the mean energy of the middle 80% of its filled states, over all its element's atoms, and its marks are the means around their 10% and 90% points. Its count includes its share of the bonds, so a formally empty shell has one too.", "In our tests against measurement (in arXiv:1505.05245 and arXiv:2007.11150), r²SCAN put the d states of Zn and Cd 1.6 to 3.2 eV too high.", "Energies are from the Fermi level, and states are counted down to −12 eV, or −17 for Zn 3d and Si 3p. A shell may have gaps between its marks, so its centre is a mean and needn't be a level. Weight in a distant band can pull a mark far out, and the centre too.", "Densities of states are of both spins, and are converged to about 5%, except beside narrow peaks and in dips. Those at the Fermi level are averaged over about 0.1 eV, so beside a steep edge they take in its tail.", "The rest of the states lies in shells that aren't named, such as most elements' outer s, or in no orbital, as between the atoms. Most metals' empty p shells aren't projected on, so their neighbours' counts and shares take in part of that weight.", "The empty d shell of Sr is projected on for the shares, and not for the counts.", "The d shell of Sr is wide enough to take in part of the neighbours' states, so its weight at the Fermi level can be too high."], "structure": {"cell": {"a": 4.193, "c": 10.265}, "sites": [["Sr", "2a", 0, 0, 0], ["Rh", "2c", 0, 0.5, 0.25], ["Zn", "2d", 0, 0.5, 0.75], ["Si", "4e", 0, 0, 0.3768]], "relaxed_in": "r²SCAN", "starting_structure": "a calculated one from the Open Quantum Materials Database"}, "values": {"filled_shells": {"Rh 4d": {"electrons_per_atom": 8.6, "centre_eV": -2.63, "lower_mark_eV": -4.4, "upper_mark_eV": -0.8}, "Zn 3d": {"electrons_per_atom": 9.9, "centre_eV": -7.72, "lower_mark_eV": -8.2, "upper_mark_eV": -7.2}, "Si 3p": {"electrons_per_atom": 3.4, "centre_eV": -3.12, "lower_mark_eV": -6.5, "upper_mark_eV": -0.6}}, "states_at_the_fermi_level_per_eV_per_atom": 0.52, "mean_states_per_eV_per_atom_in_ranges_from_the_fermi_level": {"−1.5 to 0 eV": 0.6, "−0.3 to 0 eV": 0.55, "0 to 0.3 eV": 0.48, "0 to 1.5 eV": 0.31}, "shares_at_the_fermi_level_percent": {"Si 3p": 34, "Rh 4d": 34, "Sr 4d": 18, "Zn 3d": 1, "the rest": 13}, "states_at_the_fermi_level_per_eV_per_atom_of_its_element": {"Sr 4d": 0.47, "Rh 4d": 0.88, "Zn 3d": 0.025, "Si 3p": 0.44}}, "ground_state": {"method": "r²SCAN", "program": "our DFT code", "energy_above_hull_meV_per_atom": 97, "magnetic_order": "none"}, "notes_on_the_results": {"notes": ["Within 1.5 eV of the Fermi level the density of states, per eV and atom and averaged over about 0.1 eV, is highest (0.85) at −1.25 eV. It stays above half of that from −1.53 to +0.28 eV, which reaches beyond those 1.5 eV. Within 1.5 eV of the Fermi level it is lowest (0.19) at the upper end of that range."]}, "run_times": {"this_property": ["Our DFT code, r²SCAN single point with density of states, 2 runs (5 atoms, 9×9×9 k-mesh, 17×17×17 k-mesh for the density of states): 27 s each on 4 vCPUs (AMD EPYC).", "Of these, the runs added for the analysis of the shells (methods run: r²SCAN) used 1.8 vCPU-minutes.", "Of these, the runs added for the analysis of the Fermi level (methods run: r²SCAN) used 1.8 vCPU-minutes.", "A calculation may also rest on runs that weren't added for it."]}}